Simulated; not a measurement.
{"formula": "LaZr4S8", "space_group": "R-3m", "property": "orbital make-up of the electronic states", "method": {"name": "r²SCAN, with Löwdin's projections of the states", "program": "our DFT code", "known_error": "In our tests on 61 crystals, our DFT code and VASP agreed within 0.05 eV on a centre and 1 point on a share nine times in ten, but another choice of orbitals often changes a share by 10 to 60% of itself, and typically moves a centre by 0.1 eV, or by 0.3 for an early metal's d and 0.7 for a metal's p."}, "notes": ["Our DFT code projects the states on free atoms' orbitals, made orthogonal by Löwdin's method, and our own script averages over energy, so counts and shares are approximate.", "A shell's centre is the mean energy of the middle 80% of its filled states, over all its element's atoms, and its marks are the means around their 10% and 90% points. Its count includes its share of the bonds, so a formally empty shell has one too.", "Energies are from the Fermi level, and states are counted down to −12 eV, or −17 for La 5d, Zr 4d and S 3p. A shell may have gaps between its marks, so its centre is a mean and needn't be a level. Weight in a distant band can pull a mark far out, and the centre too.", "Densities of states are of both spins, and are converged to about 5%, except beside narrow peaks and in dips. Those at the Fermi level are averaged over about 0.1 eV, so beside a steep edge they take in its tail.", "The rest of the states lies in shells that aren't named, such as most elements' outer s, or in no orbital, as between the atoms. Most metals' empty p shells aren't projected on, so their neighbours' counts and shares take in part of that weight.", "The d shell of La is wide enough to take in part of the neighbours' states, so its weight in the filled states and at the Fermi level can be too high.", "The f shell of La is empty in the free atom, so its count is mixed in from other states, and its weight in the filled states and at the Fermi level depends much on the projection."], "values": {"filled_shells": {"La 5d": {"electrons_per_atom": 1.8, "centre_eV": null, "lower_mark_eV": null, "upper_mark_eV": -0.9}, "La 4f": {"electrons_per_atom": 0.3, "centre_eV": -2.65, "lower_mark_eV": -4.8, "upper_mark_eV": -0.2}, "Zr 4d": {"electrons_per_atom": 2.8, "centre_eV": null, "lower_mark_eV": null, "upper_mark_eV": -0.4}, "S 3p": {"electrons_per_atom": 4.6, "centre_eV": -4.13, "lower_mark_eV": -5.5, "upper_mark_eV": -2.7}}, "states_at_the_fermi_level_per_eV_per_atom": 0.3, "mean_states_per_eV_per_atom_in_ranges_from_the_fermi_level": {"−1.5 to 0 eV": 0.15, "−0.3 to 0 eV": 0.34, "0 to 0.3 eV": 0.41, "0 to 1.5 eV": 0.52}, "shares_at_the_fermi_level_percent": {"Zr 4d": 68, "S 3p": 17, "La 5d": 7, "La 4f": 3, "the rest": 5}, "states_at_the_fermi_level_per_eV_per_atom_of_its_element": {"La 5d": 0.27, "La 4f": 0.13, "Zr 4d": 0.67, "S 3p": 0.081}}, "structure": {"cell": {"a": 7.303, "c": 20.503}, "sites": [["La", "3a", 0, 0, 0], ["Zr", "3b", 0, 0, 0.5], ["Zr", "9d", 0.5, 0, 0.5], ["S", "6c", 0, 0, 0.238], ["S", "18h", 0.1642, 0.8358, 0.5745]], "relaxed_in": "r²SCAN", "starting_structure": "a calculated one from the Alexandria database"}, "ground_state": {"method": "r²SCAN", "program": "our DFT code", "energy_above_hull_meV_per_atom": 21, "magnetic_order": "none"}, "notes_on_the_results": {"notes": ["Part of La 5d lies far down, among the s bands, which pull its lower mark down to −13.5 eV, and can pull its centre too, which comes out at −5.11 eV, so neither is given as a value.", "Part of Zr 4d lies far down, among the s bands, which pull its lower mark down to −10.3 eV, and can pull its centre too, which comes out at −4.15 eV, so neither is given as a value.", "Within 1.5 eV of the Fermi level the density of states, per eV and atom and averaged over about 0.1 eV, is highest (0.73) at +0.50 eV. Unaveraged, it is under 0.002, as in a gap or a very light band, from about −1.97 to −1.02 eV."]}, "run_times": {"this_property": ["Our DFT code, r²SCAN single point with density of states (13 atoms, 6×6×6 k-mesh, 11×11×11 k-mesh for the density of states): 24 s on 16 vCPUs (AMD EPYC)."]}}